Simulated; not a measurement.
{"formula": "NbV4W", "space_group": "F-43m", "property": "electric field gradients and quadrupole couplings", "method": {"name": "r²SCAN", "program": "dft", "known_error": "In our tests on 74 crystals, 83 quadrupole couplings of various elements lay typically 10% from the measured ones, and within 25% four times in five, though small ones can be far off."}, "notes": ["The gradients are for atoms at rest. Vzz is the tensor's principal value of largest size. A coupling is the size of eQVzz/h, for the isotope's tabulated quadrupole moment Q (Stone, IAEA, INDC(NDS)-0833, 2021).", "Spin–orbit coupling is left out, which can move the gradients at and beside W. In our tests it moved some heavy elements' by next to nothing, and Bi's in Bi₂Se₃ by over half."], "values": {"sites": {"Nb": {"Vzz_1e21_V_per_m2": 0.0}, "V": {"Vzz_1e21_V_per_m2": 3.02, "asymmetry": 0.0, "Vzz_axis": "along ⟨111⟩", "isotope": "51V", "quadrupole_coupling_size_MHz": 3.79, "highest_NQR_line_MHz": 0.813}, "W": {"Vzz_1e21_V_per_m2": 0.0}}}, "structure": {"cell": {"a": 7.043}, "sites": [["Nb", "4a", 0, 0, 0], ["V", "16e", 0.625, 0.625, 0.625], ["W", "4c", 0.25, 0.25, 0.25]], "relaxed_in": "r²SCAN", "starting_structure": "a calculated one from the Open Quantum Materials Database"}, "ground_state": {"method": "r²SCAN", "program": "dft", "energy_above_hull_meV_per_atom": 0, "magnetic_order": "none"}, "notes_on_the_results": {"notes": ["Among the atoms of V, Vzz lies along 4 different directions.", "By Löwdin's projections, V's d orbitals hold 4.03 electrons, and dxy + dx²−y² − (dxz + dyz)/2 − dz² is −0.21, with z along the axis of Vzz. These counts move charge from anions to cations, so they compare only between sites with like neighbours, and to about 0.03 electron. A positive imbalance makes Vzz more positive, but uneven p orbitals, which aren't counted, often outweigh it."]}, "run_times": {"this_property": ["r²SCAN single point with electric field gradients, 2 runs (6 atoms): 12 s (13×13×13 k-mesh) and 28 s (17×17×17 k-mesh) on 4 vCPUs.", "r²SCAN single point (6 atoms, 1,024 k-points): 11 s on 4 vCPUs (AMD EPYC).", "Together these used 3.4 vCPU-minutes."]}}